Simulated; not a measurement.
{"formula": "Pd4Au2Ga", "space_group": "P1", "property": "orbital make-up of the electronic states", "method": {"name": "r²SCAN, with Löwdin's projections of the states", "program": "our DFT code", "known_error": "In our tests on 61 crystals, our DFT code and VASP agreed within 0.05 eV on a centre and 1 point on a share nine times in ten, but another choice of orbitals often changes a share by 10 to 60% of itself, and typically moves a centre by 0.1 eV, or by 0.3 for an early metal's d and 0.7 for a metal's p."}, "notes": ["Our DFT code projects the states on free atoms' orbitals, made orthogonal by Löwdin's method, and our own script averages over energy, so counts and shares are approximate.", "A shell's centre is the mean energy of the middle 80% of its filled states, over all its element's atoms, and its marks are the means around their 10% and 90% points. Its count includes its share of the bonds, so a formally empty shell has one too.", "Energies are from the Fermi level, and states are counted down to −12 eV, or −17 for Ga 4s and Ga 4p. A shell may have gaps between its marks, so its centre is a mean and needn't be a level. Weight in a distant band can pull a mark far out, and the centre too.", "Densities of states are of both spins, and are converged to about 5%, except beside narrow peaks and in dips. Those at the Fermi level are averaged over about 0.1 eV, so beside a steep edge they take in its tail.", "The rest of the states lies in shells that aren't named, such as most elements' outer s, or in no orbital, as between the atoms. Most metals' empty p shells aren't projected on, so their neighbours' counts and shares take in part of that weight.", "These states are calculated without spin–orbit coupling, which would split Au 5d."], "structure": {"cell": {"a": 5.523, "b": 6.599, "c": 7.129, "alpha": 113.48, "beta": 101.48, "gamma": 103.37}, "sites": [["Pd", "1a", 0, 0, 0], ["Pd", "1a", 0.0223, 0.214, 0.7415], ["Pd", "1a", 0.0944, 0.7669, 0.5744], ["Pd", "1a", 0.2, 0.3318, 0.4469], ["Pd", "1a", 0.2982, 0.8779, 0.2739], ["Pd", "1a", 0.5048, 0.0154, 0.9882], ["Pd", "1a", 0.5831, 0.5748, 0.8655], ["Pd", "1a", 0.7042, 0.3346, 0.4703], ["Au", "1a", 0.4071, 0.4373, 0.1544], ["Au", "1a", 0.6036, 0.7739, 0.5909], ["Au", "1a", 0.8051, 0.9017, 0.2959], ["Au", "1a", 0.9033, 0.4393, 0.1336], ["Ga", "1a", 0.1052, 0.6293, 0.851], ["Ga", "1a", 0.4649, 0.1494, 0.6822]], "relaxed_in": "r²SCAN", "starting_structure": "a calculated one from the Alexandria database"}, "values": {"filled_shells": {"Pd 4d": {"electrons_per_atom": 9.4, "centre_eV": -2.54, "lower_mark_eV": -4.9, "upper_mark_eV": -0.8}, "Au 5d": {"electrons_per_atom": 9.7, "centre_eV": -4.21, "lower_mark_eV": -5.8, "upper_mark_eV": -1.7}, "Ga 4s": {"electrons_per_atom": 1.2, "centre_eV": -7.04, "lower_mark_eV": -8.6, "upper_mark_eV": -1.8}, "Ga 4p": {"electrons_per_atom": 2.0, "centre_eV": -3.99, "lower_mark_eV": -6.2, "upper_mark_eV": -1.1}}, "states_at_the_fermi_level_per_eV_per_atom": 0.33, "mean_states_per_eV_per_atom_in_ranges_from_the_fermi_level": {"−1.5 to 0 eV": 1.19, "−0.3 to 0 eV": 0.34, "0 to 0.3 eV": 0.32, "0 to 1.5 eV": 0.32}, "shares_at_the_fermi_level_percent": {"Pd 4d": 51, "Ga 4p": 12, "Au 5d": 9, "Ga 4s": 4, "the rest": 23}, "states_at_the_fermi_level_per_eV_per_atom_of_its_element": {"Pd 4d": 0.3, "Au 5d": 0.11, "Ga 4s": 0.1, "Ga 4p": 0.29}}, "ground_state": {"method": "r²SCAN", "program": "our DFT code", "energy_above_hull_meV_per_atom": 44, "magnetic_order": "none"}, "notes_on_the_results": {"notes": ["Within 1.5 eV of the Fermi level the density of states, per eV and atom and averaged over about 0.1 eV, is highest (1.80) at −1.00 eV. Within 1.5 eV of the Fermi level it is lowest (0.26) at the upper end of that range."]}, "run_times": {"this_property": ["Our DFT code, r²SCAN single point with density of states (14 atoms, 252 k-points, 1,716-point k-mesh for the density of states): 9.0 min on 16 vCPUs (Intel Xeon)."]}}